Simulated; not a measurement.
{"material": "amorphous SiO₂/largely crystalline HfO₂ with an oxide layer of 50% Ga and 50% In", "family": "dipole layers between amorphous silica and largely crystalline hafnia", "design": {"dopant": "Ga", "codopant": "In", "share": 50}, "added_cations_1e14_per_cm2": {"Ga": 3.63, "In": 3.63}, "method": "Learned potentials made this structure. NEP89 quenched the two films, and PET-MAD relaxed them, and then, with every mass set to 25 u, melted the middle of the stack at 5000 K, held it at 3200 K for 4.5 ps, cooled it to 1400 K in 9 ps and then to 100 K, and relaxed it. r²SCAN at 500 eV (PAW, Γ point, dipole correction) then relaxed it for up to 12 steps, towards 0.12 eV/Å. Atoms tagged 0 stayed where the potentials put them, and those tagged 2 moved as one body. The undoped stacks' and crystalline oxides' values were calculated beforehand in the DFT code, with the same PAW files. A threshold shift is the vacuum step of a blank, which is the same stack with a layer of HfO₂, less this stack's.", "check_against_measurements": "This method missed its check: for six elements, differences between mean shifts were 0.32 V off, where 0.25 was allowed and predicting no change gives 0.44. That supports a large change's direction, and not its size. The other quantities are unchecked. No measured shift was compared for Ga. No measured shift was compared for In.", "limits": "There is no silicon channel, gate metal or fixed charge, and the layer was put at the interface by hand. The potentials have no explicit long-range electrostatics. PET-MAD's energies favour large dipoles more than r²SCAN's do, so it probably exaggerates differences between layers. The slab's free faces can set its gap. The melt's height is fixed by an assumed volume for each oxide, which the added thickness mostly repeats.", "note": "This is one small glass. Its step scatters from glass to glass by 0.6 to 1.2 V, depending on the layer, so only the mean of many is a prediction. A state's shares are as the DFT code divides it among the atoms, and another division would give other shares.", "zero_of_the_shifts": "The blank only adds HfO₂ to HfO₂, which should shift nothing, yet its vacuum step lies 0.26 ± 0.05 V from that of the stack with no layer, for an unknown cause. So the zero of these shifts is unsure by about that much, and those from the blank were mostly more negative than the measured ones. This layer's mean shift is negative from the blank and positive from the stack with no layer, so the calculation doesn't show which way it moves a threshold.", "threshold_shift_of_all_cells_V": {"mean": -0.091, "standard_error": 0.069, "cells": 128, "mean_from_the_stack_with_no_layer": 0.173}, "r2SCAN": {"vacuum_step_hafnia_less_silica_eV": -1.191, "slab_gap_eV": 2.889, "highest_filled_state_shares": {"O": 0.95, "Si": 0.0, "Hf": 0.05, "In": 0.0, "Ga": 0.0}, "lowest_empty_state_shares": {"O": 0.54, "Si": 0.05, "Hf": 0.03, "In": 0.32, "Ga": 0.06}, "threshold_shift_V": -0.489, "largest_force_left_eV_per_angstrom": 0.11, "dopants": {"Ga": {"effective_coordination_number": 4.24, "oxygen_bond_angstrom": 1.894, "share_of_its_oxygens_on_Si": 0.47, "share_of_its_oxygens_on_Hf": 0.53}, "In": {"effective_coordination_number": 4.97, "oxygen_bond_angstrom": 2.122, "share_of_its_oxygens_on_Si": 0.61, "share_of_its_oxygens_on_Hf": 0.39}}, "Si_O_Si_bridges": 38, "oxygens_on_one_Si": 20, "O_O_bonds": 0}, "structure_from_the_learned_potentials": {"cell_angstrom": [10.5, 10.5, 29.0], "elements": "O O Si O O Si O Si Si O O O Si O O O O O O O O O O Si O O O O O Si Si O Si Si O O O O Si O O O O Si Si O Si Si Si O O Si Si O Si O O O Si O O O Si O Si O O Si O O O Si O O Hf O O O Hf O Hf O O O O O O Hf O O Hf O O O O O Hf O Hf O Hf O Hf O Hf Hf O Hf Hf Hf O Hf O O Hf O O Hf O Hf O Hf O O O O O O O O Hf Hf O Hf O O O O Hf O Hf O O O O In Ga O Ga O Ga In O Ga O O O O O O O In O In", "tags": "10111001000001111011110001100110010111100010001010000010110100100001101012122121121112211211112112221122221222212121212211221221111211122221121211111111111111111111", "positions_angstrom": [[6.773, 8.0, 11.618], [4.267, 9.809, 8.861], [3.932, 0.497, 11.972], [9.032, 0.003, 13.515], [5.534, 0.187, 12.244], [1.011, 0.326, 6.814], [6.202, 9.382, 6.94], [9.721, 10.299, 12.009], [4.406, 6.244, 7.282], [1.91, 1.123, 5.712], [3.037, 5.492, 7.673], [6.726, 3.792, 5.253], [10.164, 8.204, 6.701], [0.921, 6.162, 10.169], [3.291, 1.2, 16.723], [3.43, 1.597, 13.06], [9.979, 3.84, 10.681], [7.624, 4.59, 7.671], [2.135, 8.874, 10.278], [6.974, 8.193, 14.76], [1.738, 2.293, 15.043], [3.197, 0.755, 10.536], [8.337, 10.475, 7.931], [10.288, 6.881, 9.242], [7.386, 8.302, 8.98], [1.779, 3.839, 9.353], [8.665, 9.635, 10.998], [5.408, 3.419, 7.534], [9.9, 5.67, 8.236], [1.952, 8.71, 11.89], [6.825, 4.233, 14.24], [10.489, 1.35, 7.519], [3.357, 1.663, 6.239], [0.97, 4.556, 10.552], [8.288, 2.269, 6.599], [6.297, 5.125, 15.453], [4.448, 7.141, 13.496], [1.723, 4.294, 11.902], [7.924, 8.238, 10.52], [9.252, 4.658, 5.749], [2.946, 2.609, 7.52], [0.332, 9.541, 6.088], [2.048, 7.272, 12.579], [2.288, 4.052, 7.848], [7.985, 3.82, 6.281], [8.599, 2.178, 9.235], [9.213, 2.42, 10.726], [4.647, 9.438, 7.32], [2.789, 10.098, 9.406], [0.233, 6.815, 6.066], [1.908, 10.267, 8.038], [6.268, 4.406, 8.524], [8.918, 1.454, 7.837], [4.84, 5.424, 5.917], [1.444, 8.508, 16.094], [10.433, 8.205, 8.315], [0.45, 6.495, 17.95], [6.334, 3.956, 10.047], [7.622, 9.087, 7.594], [9.127, 7.15, 10.374], [4.16, 0.255, 6.467], [5.475, 5.844, 8.491], [2.269, 2.499, 16.575], [4.175, 7.852, 7.073], [10.364, 5.351, 6.704], [8.543, 8.26, 6.541], [1.026, 4.237, 6.847], [2.925, 6.727, 13.885], [2.937, 5.203, 14.271], [4.233, 2.712, 5.323], [10.154, 1.213, 11.312], [5.255, 3.833, 5.938], [5.926, 2.654, 17.832], [6.727, 0.838, 23.687], [7.14, 2.683, 19.598], [6.73, 4.337, 23.697], [1.476, 0.836, 23.688], [5.047, 7.806, 16.531], [2.771, 9.578, 23.318], [2.289, 8.744, 17.472], [7.181, 5.963, 19.623], [9.497, 2.586, 21.928], [5.541, 7.856, 19.982], [7.786, 3.031, 14.85], [7.496, 8.819, 17.418], [9.168, 7.838, 23.74], [6.775, 6.084, 21.735], [4.551, 4.31, 18.109], [8.483, 2.689, 17.906], [6.772, 9.588, 21.73], [1.509, 6.199, 19.552], [0.285, 1.019, 20.063], [3.532, 3.022, 19.23], [5.748, 6.025, 18.074], [6.776, 2.594, 21.733], [8.208, 6.258, 17.694], [6.796, 6.848, 16.373], [1.524, 6.082, 21.735], [2.774, 2.582, 23.321], [6.728, 7.839, 23.688], [9.75, 1.104, 18.24], [8.212, 4.337, 19.921], [8.023, 9.584, 23.314], [4.244, 9.58, 21.928], [0.11, 0.836, 22.214], [8.024, 2.584, 23.318], [4.787, 9.752, 14.732], [8.024, 6.084, 23.32], [2.772, 6.079, 23.323], [0.109, 7.834, 22.214], [3.917, 7.832, 23.745], [6.861, 9.512, 19.487], [3.922, 4.33, 23.747], [8.11, 0.653, 19.353], [5.358, 7.832, 22.217], [10.398, 9.687, 18.282], [4.246, 6.082, 21.934], [5.717, 8.549, 13.271], [1.475, 7.831, 23.69], [0.113, 4.335, 22.218], [3.195, 3.794, 16.711], [1.532, 9.498, 19.551], [9.168, 0.832, 23.739], [9.495, 9.586, 21.922], [8.123, 7.859, 19.769], [3.916, 0.826, 23.741], [1.526, 2.592, 21.734], [2.711, 0.587, 19.564], [0.816, 4.32, 20.019], [5.673, 4.31, 19.995], [4.233, 7.673, 18.405], [5.363, 4.334, 22.222], [2.288, 7.509, 15.169], [1.717, 2.523, 19.723], [5.739, 0.888, 20.128], [4.248, 2.584, 21.934], [1.522, 9.583, 21.731], [9.172, 4.333, 23.741], [5.358, 0.832, 22.215], [9.256, 0.803, 16.287], [9.489, 7.798, 18.185], [1.479, 4.334, 23.696], [5.247, 9.76, 18.071], [9.496, 6.085, 21.931], [6.629, 0.754, 15.566], [6.971, 1.362, 13.512], [5.992, 9.554, 16.239], [1.304, 9.938, 15.197], [6.852, 3.981, 11.724], [5.825, 3.256, 13.269], [9.866, 10.024, 15.179], [2.492, 3.45, 13.493], [1.069, 2.298, 17.713], [7.587, 2.073, 16.44], [7.953, 2.438, 11.794], [2.79, 7.973, 19.837], [10.258, 8.332, 16.057], [3.263, 5.851, 18.568], [3.224, 9.585, 12.52], [7.463, 5.108, 13.018], [0.548, 9.419, 12.286], [3.102, 0.383, 14.812], [0.237, 7.821, 20.088], [4.415, 1.111, 18.524]]}, "structure_after_r2SCAN": {"cell_angstrom": [10.5, 10.5, 29.0], "elements": "O O Si O O Si O Si Si O O O Si O O O O O O O O O O Si O O O O O Si Si O Si Si O O O O Si O O O O Si Si O Si Si Si O O Si Si O Si O O O Si O O O Si O Si O O Si O O O Si O O Hf O O O Hf O Hf O O O O O O Hf O O Hf O O O O O Hf O Hf O Hf O Hf O Hf Hf O Hf Hf Hf O Hf O O Hf O O Hf O Hf O Hf O O O O O O O O Hf Hf O Hf O O O O Hf O Hf O O O O In Ga O Ga O Ga In O Ga O O O O O O O In O In", "tags": "10111001000001111011110001100110010111100010001010000010110100100001101012122121121112211211112112221122221222212121212211221221111211122221121211111111111111111111", "positions_angstrom": [[6.834, 8.142, 11.58], [4.267, 9.809, 8.861], [4.008, 0.709, 11.831], [9.045, 0.221, 13.417], [5.615, 0.4, 12.057], [1.011, 0.326, 6.814], [6.202, 9.382, 6.94], [9.757, 10.43, 11.948], [4.406, 6.244, 7.282], [1.91, 1.123, 5.712], [3.037, 5.492, 7.673], [6.726, 3.792, 5.253], [10.164, 8.204, 6.701], [0.973, 6.216, 10.121], [3.487, 1.614, 16.57], [3.595, 1.866, 12.881], [9.971, 3.946, 10.582], [7.624, 4.59, 7.671], [2.132, 9.013, 10.284], [7.16, 8.592, 14.603], [1.952, 2.647, 14.876], [3.227, 0.91, 10.411], [8.337, 10.475, 7.931], [10.288, 6.881, 9.242], [7.386, 8.302, 8.98], [1.82, 3.861, 9.37], [8.772, 9.699, 10.912], [5.408, 3.419, 7.534], [9.9, 5.67, 8.236], [2.0, 8.926, 11.894], [6.934, 4.584, 14.12], [10.489, 1.35, 7.519], [3.357, 1.663, 6.239], [0.982, 4.621, 10.528], [8.288, 2.269, 6.599], [6.455, 5.533, 15.311], [4.563, 7.528, 13.46], [1.623, 4.385, 11.932], [7.992, 8.308, 10.493], [9.252, 4.658, 5.749], [2.946, 2.609, 7.52], [0.332, 9.541, 6.088], [2.152, 7.48, 12.539], [2.288, 4.052, 7.848], [7.985, 3.82, 6.281], [8.599, 2.178, 9.235], [9.239, 2.519, 10.687], [4.647, 9.438, 7.32], [2.804, 10.183, 9.382], [0.233, 6.815, 6.066], [1.908, 10.267, 8.038], [6.268, 4.406, 8.524], [8.918, 1.454, 7.837], [4.84, 5.424, 5.917], [1.573, 8.854, 15.961], [10.433, 8.205, 8.315], [0.684, 6.975, 17.74], [6.304, 3.936, 10.034], [7.622, 9.087, 7.594], [9.146, 7.166, 10.378], [4.16, 0.255, 6.467], [5.475, 5.844, 8.491], [2.477, 2.917, 16.392], [4.175, 7.852, 7.073], [10.364, 5.351, 6.704], [8.543, 8.26, 6.541], [1.026, 4.237, 6.847], [3.073, 7.022, 13.831], [3.198, 5.49, 14.137], [4.233, 2.712, 5.323], [10.202, 1.329, 11.24], [5.255, 3.833, 5.938], [6.152, 3.123, 17.625], [6.951, 1.326, 23.483], [7.365, 3.16, 19.411], [6.954, 4.825, 23.493], [1.7, 1.324, 23.484], [5.233, 8.252, 16.345], [2.995, 10.066, 23.115], [2.47, 9.197, 17.284], [7.384, 6.439, 19.442], [9.721, 3.073, 21.724], [5.758, 8.319, 19.798], [7.924, 3.413, 14.703], [7.68, 9.258, 17.254], [9.392, 8.325, 23.536], [6.999, 6.572, 21.532], [4.761, 4.777, 17.907], [8.717, 3.16, 17.733], [6.996, 10.075, 21.526], [1.728, 6.67, 19.35], [0.486, 1.509, 19.854], [3.735, 3.504, 19.039], [5.951, 6.498, 17.896], [7.0, 3.082, 21.53], [8.417, 6.713, 17.519], [6.99, 7.271, 16.203], [1.748, 6.57, 21.532], [2.998, 3.069, 23.117], [6.952, 8.327, 23.485], [9.964, 1.559, 18.028], [8.419, 4.819, 19.738], [8.247, 10.072, 23.11], [4.468, 10.068, 21.724], [0.334, 1.323, 22.01], [8.248, 3.071, 23.114], [4.997, 10.218, 14.574], [8.248, 6.572, 23.117], [2.996, 6.567, 23.119], [0.333, 8.322, 22.011], [4.141, 8.319, 23.542], [7.076, 9.978, 19.304], [4.146, 4.818, 23.544], [8.316, 1.109, 19.14], [5.582, 8.32, 22.014], [10.604, 10.143, 18.081], [4.47, 6.57, 21.731], [5.846, 8.889, 13.157], [1.699, 8.319, 23.487], [0.337, 4.823, 22.014], [3.416, 4.204, 16.521], [1.744, 9.976, 19.349], [9.392, 1.32, 23.535], [9.719, 10.074, 21.718], [8.338, 8.332, 19.605], [4.14, 1.314, 23.537], [1.75, 3.079, 21.53], [2.911, 1.07, 19.38], [1.019, 4.806, 19.819], [5.886, 4.781, 19.785], [4.444, 8.133, 18.234], [5.587, 4.822, 22.018], [2.39, 7.772, 15.106], [1.915, 3.011, 19.523], [5.958, 1.382, 19.926], [4.472, 3.072, 21.73], [1.746, 10.07, 21.528], [9.396, 4.821, 23.537], [5.582, 1.32, 22.012], [9.462, 1.236, 16.094], [9.692, 8.249, 18.023], [1.703, 4.822, 23.492], [5.427, 10.206, 17.922], [9.72, 6.572, 21.728], [6.816, 1.163, 15.508], [6.998, 1.631, 13.462], [6.165, 9.975, 16.107], [1.44, 10.252, 15.014], [6.923, 4.163, 11.651], [5.872, 3.565, 13.236], [9.985, 10.376, 15.044], [2.823, 3.746, 13.339], [1.27, 2.761, 17.518], [7.763, 2.534, 16.313], [7.998, 2.6, 11.772], [3.004, 8.449, 19.645], [10.382, 8.708, 15.919], [3.47, 6.306, 18.373], [3.257, 9.856, 12.467], [7.547, 5.379, 12.835], [0.579, 9.576, 12.305], [3.226, 0.719, 14.7], [0.454, 8.293, 19.883], [4.623, 1.586, 18.346]]}, "run_times": ["melt and quench of 2 cells with the learned potential PET-MAD, 64 runs (164 atoms): 2,065 to 4,685 s each on 4 vCPUs (AMD EPYC, Intel Xeon).", "r²SCAN relaxation, 128 runs (164 atoms): 97 to 764 s each on 16 vCPUs (AMD EPYC, Intel Xeon).", "HSE06 single point, 4 runs (164 atoms): 404 to 773 s each on 16 vCPUs (AMD EPYC, Intel Xeon)."]}